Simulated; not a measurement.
{"step": "NH3* → NH2* + H*", "covered_by": "F*, 12 in the cell, or 10.7 a nm²", "face": "Mo(110)", "about": "Part of a network of reactions for the thermal atomic layer deposition of Mo on itself. The slab was cut from the crystal at rev-vdW-DF2's lattice (a = 3.149 Å), and is 6.7 Å thick, with its lowest 50% of atoms held. In rev-vdW-DF2's tests of this slab with Cl, CO and an adatom, a finer k-mesh than the energies' moved an energy of adsorption by up to 0.03 eV (1.5%), a wider cell (where the site was the same) by 0.02 eV (0.8%), and more held layers by 0.02 eV (0.9%), where the percentages are of those energies' mean size. ", "method": "Plane-wave PAW DFT in our DFT code. rev-vdW-DF2 made the structures and vibrations, from starts that learned potentials proposed, and r²SCAN+rVV10, optB88-vdW and RPBE are single points on those structures. optB88-vdW is close kin to rev-vdW-DF2, so their agreement shows little. RPBE has no dispersion, so it binds large fragments too weakly, to the slab and to each other. A star marks what is adsorbed. Energies are electronic, with no zero-point energy unless they say so. PET-MAD ran with D3 dispersion. The slab is Mo64, with its lowest 32 atoms held, in a cell of 1.12 nm² by 22.5 Å, with a dipole correction. Its k-mesh is 2×2 shifted for structures and 3×3 for energies, which are extrapolated from a Gaussian smearing of 0.2 eV. Each energy had a search for lower electronic states. rev-vdW-DF2's also tested for a magnet, and the other methods have spin only where it found one. In a bond or a structure the slab's atoms are marked (s) and the layer's (l), and z is from the slab's highest atom under the layer alone. Atoms count as bonded within 1.22 times the sum of their covalent radii plus 0.1 Å, and hollows of different stacking aren't told apart. Wavenumbers are with the slab held still, so by the reduced mass the stretch of a bond to one of its atoms is too low, by up to about half where that atom is much the lighter. The layer is held still too, so the stretch of a heavy atom's bond to one of its light atoms can be several times too low. The layer's copies are spectators, and whatever the equation names is added to them. Every structure has that same count, which stay whole on the slab but are arranged anew, and its energy is taken against the layer alone, as its own search arranged it, which needn't be the lowest way. What is added can squeeze the spectators into the rest of a small cell, which can cost more than on a wide face at this coverage. Only a metal atom that is added, bare or in a complex, may bond to spectators, and not if one of its ligands is their like. Any other bond to one counts as another species, and so as another step. Whether such a layer would form, or last at a process's temperature, isn't tested here. Each reactant and product is at its lowest found, in a cell of its own with the whole layer.", "the_layer_alone_in_rev-vdW-DF2": {"copies_by_their_bonds": {"F to 3 Mo": 8, "F to 2 Mo": 4}}, "search": "The learned potential PET-MAD began 18 scans and 40 guesses with the bonds half made, tried tops in 64 further arrangements of the spectators, and refined the lowest. DFT tried 3 of its lowest paths, and a lower one may exist. Moves between sites, of the spectators too, are taken to be faster than the step.", "known_errors": ["Against 15 barriers of small molecules on Ru, Rh, Ir and NiAl, derived from measurements (three are those of functionals that match molecular beams, one of them RPBE), the mean absolute error was 0.41 eV (46% of the mean size) in rev-vdW-DF2, 0.50 (55%) in r²SCAN+rVV10, 0.35 (39%) in optB88-vdW and 0.16 (18%) in RPBE. On average rev-vdW-DF2 put the 7 from the gas 0.56 eV (77%) too low, the 5 splittings on the surface 0.29 eV (31%) too low and the 3 recombinations 0.28 eV (22%) too high. In rev-vdW-DF2, 29 differences between them of over 0.2 eV (0.87 on average) were 58% off, and 86% had the right sign. So rev-vdW-DF2 missed our pass mark (0.2 eV and 25%, with differences under 50% off and 85% right in sign). RPBE met it. Trends between faces are barely tested. No measured case had a halogen, a precursor or a large ligand, or was on Mo or a silicide.", "That check is of clean faces. Among spectators only two values were checked, water's binding among O on Ru and CO's barrier to burning among O on Rh (with 0.44 of a layer, against the measured 0.5), and the mean absolute error was 0.18 eV (20% of the mean size) in rev-vdW-DF2, 0.33 (37%) in r²SCAN+rVV10, 0.18 (21%) in optB88-vdW and 0.27 (30%) in RPBE. These are too few for a pass.", "A lower arrangement may exist. A fragment that is no step's reactant has seldom had such a start.", "Of 161 random states and tops on covered faces, a search twice as long from another seed found one lower by over 0.1 eV for 29 (18%), by 1.12 eV at most, and only a higher one for 25. It found one for 1 of the 2 that had none.", "In 14 random cases with no spin in the narrower cells, VASP's r²SCAN+rVV10 gave the saddles' heights over their two ends within 0.008 eV of this program's on average (1.0% of their mean size), and 0.04 eV at worst."], "outcome": "The top is a saddle that was converged on DFT's forces, with a negative curvature along its mode. DFT relaxations from its two sides gave the structures before and after it. Those could stop at 0.05 eV/Å, so either may be a shelf and no true minimum.", "top_above_the_reactants_eV": {"covered": {"rev-vdW-DF2": 0.91, "r²SCAN+rVV10": 1.02, "optB88-vdW": 1.0, "RPBE": 0.96, "range": "0.11 eV, 11% of their mean size (0.11 eV without RPBE)"}, "clean": {"rev-vdW-DF2": 0.76, "r²SCAN+rVV10": 0.78, "optB88-vdW": 0.82, "RPBE": 0.92}}, "top_above_the_free_molecule_eV": {"covered": {"rev-vdW-DF2": -0.36, "r²SCAN+rVV10": -0.32, "optB88-vdW": -0.3, "RPBE": 0.22, "range": "0.58 eV, 193% of their mean size (0.06 eV without RPBE)", "signs": "differ, but only by RPBE's"}, "clean": {"rev-vdW-DF2": -0.35, "r²SCAN+rVV10": -0.44, "optB88-vdW": -0.3, "RPBE": 0.26}}, "top_above_the_products_eV": {"covered": {"rev-vdW-DF2": 1.37, "r²SCAN+rVV10": 1.56, "optB88-vdW": 1.42, "RPBE": 1.29, "range": "0.27 eV, 19% of their mean size (0.19 eV without RPBE)"}, "clean": {"rev-vdW-DF2": 1.59, "r²SCAN+rVV10": 1.68, "optB88-vdW": 1.64, "RPBE": 1.57}}, "reaction_energy_eV": {"covered": {"rev-vdW-DF2": -0.46, "r²SCAN+rVV10": -0.53, "optB88-vdW": -0.42, "RPBE": -0.33, "range": "0.20 eV, 46% of their mean size (0.11 eV without RPBE)", "signs": "agree"}, "clean": {"rev-vdW-DF2": -0.83, "r²SCAN+rVV10": -0.9, "optB88-vdW": -0.82, "RPBE": -0.65}}, "rise_of_the_top_from_the_clean_face_eV": {"rev-vdW-DF2": -0.01, "r²SCAN+rVV10": 0.12, "optB88-vdW": 0.0, "RPBE": -0.04, "range": "0.16 eV, of values near zero (0.13 eV without RPBE)", "signs": "differ, but only by RPBE's"}, "rates": {"about": "By transition-state theory, at kT/h over the highest in free energy of the top and the two sides, with no tunnelling, diffusion or count of equivalent paths. Where two fragments meet, a constant is per site, and is to be multiplied by both coverages. The adsorbate's atoms vibrate harmonically on a rigid slab, with imaginary modes and those under 50 cm⁻¹ raised to that, which understates the entropy of what is loosely bound. They leave out the layer's own vibrations and the entropy of its arrangements.", "°C": [200, 300, 400], "forward": {"rev-vdW-DF2_zero_point_change_to_the_top_eV": -0.18, "rev-vdW-DF2_prefactor_over_the_top_at_300_°C_per_s": "2.5e+12", "log10_rate_constant_per_s": {"rev-vdW-DF2": [4.6, 6.0, 7.0], "r²SCAN+rVV10": [3.5, 5.0, 6.2], "optB88-vdW": [3.6, 5.2, 6.3], "RPBE": [4.1, 5.6, 6.6], "range": [1.1, 1.0, 0.8], "range_without_RPBE": [1.1, 1.0, 0.8]}}, "backward": {"rev-vdW-DF2_zero_point_change_to_the_top_eV": -0.05, "rev-vdW-DF2_prefactor_over_the_top_at_300_°C_per_s": "1.4e+13", "log10_rate_constant_per_s": {"rev-vdW-DF2": [-1.0, 1.5, 3.3], "r²SCAN+rVV10": [-3.0, -0.1, 1.9], "optB88-vdW": [-1.6, 1.0, 2.9], "RPBE": [-0.2, 2.2, 3.9], "range": [2.8, 2.3, 2.0], "range_without_RPBE": [2.0, 1.6, 1.4]}}, "from_the_gas": {"about": "Of an ideal gas that is trapped at every collision, and then either leaves or takes this step, on 15 sites a nm². It assumes a free way to where the path begins, which may be a ready hole in the layer, so the real chance may be orders of magnitude lower.", "collisions_per_site_and_s_at_10_Pa": [20000.0, 18000.0, 16000.0], "log10_chance_per_collision_if_the_way_in_is_free": {"rev-vdW-DF2": [0.0, -0.2, -0.5], "r²SCAN+rVV10": [-0.1, -0.4, -0.7], "optB88-vdW": [-0.2, -0.5, -0.8], "RPBE": [-5.3, -4.9, -4.7], "range": [5.3, 4.7, 4.2], "range_without_RPBE": [0.2, 0.3, 0.3]}}}, "in_rev-vdW-DF2": {"apart": {"NH3*": "N to 1 Mo", "H*": "H to 3 Mo", "NH2*": "N to 2 Mo"}, "along_the_path": {"before": {"eV_against_the_top_on_the_structures_mesh": -0.63, "parting_N1–H4_Å": 1.03, "bonded": "N to 1 Mo"}, "top": {"eV_against_the_top_on_the_structures_mesh": 0.0, "parting_N1–H4_Å": 1.35, "bonded": "N to 2 Mo; H to 1 Mo"}, "after": {"eV_against_the_top_on_the_structures_mesh": -1.26, "parting_N1–H4_Å": 2.36, "bonded": "N to 2 Mo; H to 3 Mo"}}, "at_the_top": {"bonds_to_the_slab_Å": {"N1–Mo(s)": [2.22, 2.3], "H4–Mo(s)": [1.9]}, "own_bonds_Å": {"N1–H2": 1.03, "N1–H3": 1.03, "N1–H4": 1.35}, "bader_charge_e": -0.2, "bader_charges_e": {"N1": -1.11, "H2": 0.41, "H3": 0.42, "H4": 0.07}, "work_function_eV": {"the_layer_alone": 5.59, "with_it": 5.44}, "wavenumbers_cm-1": "1282i 203 289 457 530 642 851 1065 1446 1566 3287 3369", "to_the_nearest_spectators_Å": ["H3–F(l) 2.18", "H2–F(l) 2.62", "N1–F(l) 2.81"], "structure_Å": "N1 0.00 0.00 1.82; H2 0.60 0.56 2.43; H3 -0.47 -0.71 2.39; H4 -1.18 0.53 1.44; Mo(s) 0.79 -1.14 0.09; Mo(s) -0.30 1.27 -0.08; F(l) -1.51 -2.38 1.47; F(l) 2.27 2.40 1.59; F(l) 1.17 -2.55 1.63"}}, "doubts": ["The barrier to getting through the layer from the gas has no estimate here, and may be what limits this step."], "run_times": ["a search for a fragment's layers with the learned potential PET-MAD (90 atoms): 5,253 s on 16 vCPUs (AMD EPYC).", "anneals by molecular dynamics, and relaxations with a learned potential, and not DFT (76 atoms): 202 s on one shared H100.", "relaxations with a learned potential, and not DFT (76 atoms): 2 s on one shared H100.", "rev-vdW-DF2 relaxation of a slab in our DFT code, 5 runs (76 atoms): 44 to 119 s each on 16 vCPUs (AMD EPYC).", "rev-vdW-DF2 single point on a slab in our DFT code, with a search for lower electronic states, 3 runs (76 to 80 atoms): 23 to 850 s each on 16 vCPUs (AMD EPYC, Intel Xeon).", "a search for a fragment's poses with the learned potential PET-MAD (68 atoms): 48 s on 16 vCPUs (AMD EPYC).", "a search for a step's saddles with the learned potential PET-MAD, 2 runs (68 to 80 atoms): 505 to 1,071 s each on 16 vCPUs (AMD EPYC, Intel Xeon).", "a search for a fragment's poses among spectators with the learned potential PET-MAD (80 atoms): 231 s on 16 vCPUs (AMD EPYC).", "rev-vdW-DF2 search for a saddle and its ends in our DFT code, with the learned potential PET-MAD choosing the steps (80 atoms): 861 s on 16 vCPUs (AMD EPYC).", "r²SCAN+rVV10 single point on a slab in our DFT code, with a search for lower electronic states, 2 runs (76 to 80 atoms): 180 to 183 s each on 16 vCPUs (Intel Xeon).", "optB88-vdW single point on a slab in our DFT code, with a search for lower electronic states, 2 runs (76 to 80 atoms): 45 to 54 s each on 16 vCPUs (AMD EPYC).", "RPBE single point on a slab in our DFT code, with a search for lower electronic states, 2 runs (76 to 80 atoms): 31 to 59 s each on 16 vCPUs (AMD EPYC, Intel Xeon).", "rev-vdW-DF2 force constants of an adsorbate by finite differences in our DFT code (80 atoms): 655 s on 16 vCPUs (AMD EPYC)."]}